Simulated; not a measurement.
{"formula": "FeNi8", "space_group": "I4/mmm", "property": "surface energy and work function", "of": {"face": "(1 1 0)", "termination": "3 Ni, with FeNi2 at 1.74 Å beneath it as cut"}, "method": {"name": "r²SCAN on a slab", "program": "dft", "known_error": "In our r²SCAN tests on four faces of Fe and Ni, work functions were 0.25 to 1.0 eV too low, and Fe's mean surface energy matched measurement; other magnets' are untested."}, "notes": ["The slab was started in the crystal's magnetic order, and no other was tried at the face.", "The surface stress is rough: in our test on one face of a metal, it went from 0.8 to 1.9 N/m with the mesh and the thickness.", "The moments are sizes, for each element's outermost atoms, however deep those lie. Each is within a sphere whose radius is about 0.4 of its atom's shortest bond, so a change in that bond at the face changes the value by that alone.", "The cut breaks 65.7 Ni–Ni (2.47 to 2.48 Å) bonds per nm², for the two new faces together.", "The slab is bare and stoichiometric. A learned potential (PET-OMat) chose its cut and starting positions, from which r²SCAN relaxed it. A reconstruction may have been missed, and no other thickness was tried.", "The remaining notes are on the crystal's structure and ground state.", "r²SCAN can give a metal moments that are too large, or that the real one lacks, and can choose the wrong order."], "values": {"surface_energy_J_per_m2": 2.59, "work_function_eV": 4.78, "tensile_surface_stress_averaged_over_directions_N_per_m": 2.0, "outer_atoms_move_out_from_slab_middle_A": {"Ni": -0.05}, "moment_within_spheres_of_topmost_atoms_μB": {"Ni": 0.85, "Fe": 3.08}, "their_moment_within_spheres_in_the_crystal_μB": {"Ni": 0.77, "Fe": 3.11}}, "structure": {"cell": {"a": 7.401, "c": 3.489}, "sites": [["Fe", "2a", 0, 0, 0], ["Ni", "8h", 0.3339, 0.3339, 0], ["Ni", "8i", 0.3333, 0, 0]], "relaxed_in": "r²SCAN", "starting_structure": "a calculated one from the Alexandria database", "slab": {"atoms": 18, "thickness_A": 10.5, "surface_cell": {"a": 3.49, "b": 5.52, "gamma": 71.6}}}, "ground_state": {"method": "r²SCAN", "program": "dft", "energy_above_hull_meV_per_atom": 0, "magnetic_order": "ferromagnetic"}, "run_times": {"this_property": ["The learned potential PET-OMat, first guess at the structure, which DFT may not use (9 atoms): 11 s on 4 vCPUs (AMD EPYC).", "The learned potential PET-OMat, screening and relaxations of candidate slabs, 3 runs (at most 96 atoms): from 30 s (1 face) to 69 s (12 faces) on 16 vCPUs (Intel Xeon), summing to 2.2 min.", "r²SCAN relaxation in a fixed cell, 2 runs (spin-polarised, cell with vacuum, 4 steps): 63 s (18 atoms, 121 k-points) and 1.8 min (54 atoms, 25 k-points) on 16 vCPUs (AMD EPYC).", "r²SCAN single point, 2 runs (spin-polarised, cell with vacuum): 1.7 min (18 atoms, 256 k-points) and 3.6 min (54 atoms, 64 k-points) on 16 vCPUs.", "r²SCAN single point, 2 runs (9 atoms, spin-polarised): 4.0 min (2,112 k-points) and 5.5 min (3,328 k-points) on 4 vCPUs (Intel Xeon).", "r²SCAN relaxation in a fixed cell (27 atoms, 55 k-points, spin-polarised, cell with vacuum, 4 steps): 72 s on 16 vCPUs (Intel Xeon).", "r²SCAN single point, 2 runs (spin-polarised): 50 s (9 atoms, 2,304 k-points) and 52 s (27 atoms, 128 k-points, cell with vacuum) on 16 vCPUs (AMD EPYC).", "Together these used 4.2 vCPU-hours.", "These runs were for 3 cuts of its faces together."]}}